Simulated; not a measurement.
{"formula": "Ta3Pd2Pt2", "space_group": "Cmmm", "property": "orbital make-up of the electronic states", "method": {"name": "r²SCAN, with Löwdin's projections of the states", "program": "our DFT code", "known_error": "In our tests on 61 crystals, our DFT code and VASP agreed within 0.05 eV on a centre and 1 point on a share nine times in ten, but another choice of orbitals often changes a share by 10 to 60% of itself, and typically moves a centre by 0.1 eV, or by 0.3 for an early metal's d and 0.7 for a metal's p."}, "notes": ["Our DFT code projects the states on free atoms' orbitals, made orthogonal by Löwdin's method, and our own script averages over energy, so counts and shares are approximate.", "A shell's centre is the mean energy of the middle 80% of its filled states, over all its element's atoms, and its marks are the means around their 10% and 90% points. Its count includes its share of the bonds, so a formally empty shell has one too.", "Energies are from the Fermi level, and states are counted down to −12 eV, or −17 for Ta 5d. A shell may have gaps between its marks, so its centre is a mean and needn't be a level. Weight in a distant band can pull a mark far out, and the centre too.", "Densities of states are of both spins, and are converged to about 5%, except beside narrow peaks and in dips. Those at the Fermi level are averaged over about 0.1 eV, so beside a steep edge they take in its tail.", "The rest of the states lies in shells that aren't named, such as most elements' outer s, or in no orbital, as between the atoms. Most metals' empty p shells aren't projected on, so their neighbours' counts and shares take in part of that weight.", "These states are calculated without spin–orbit coupling, which would split Pt 5d and Ta 5d."], "structure": {"cell": {"a": 4.127, "b": 19.531, "c": 2.777}, "sites": [["Ta", "2a", 0, 0, 0], ["Ta", "4i", 0, 0.1482, 0], ["Pd", "4j", 0, 0.2903, 0.5], ["Pt", "4j", 0, 0.4287, 0.5]], "relaxed_in": "r²SCAN", "starting_structure": "a calculated one from the Alexandria database"}, "values": {"filled_shells": {"Ta 5d": {"electrons_per_atom": 3.9, "centre_eV": -2.6, "lower_mark_eV": -5.8, "upper_mark_eV": -0.4}, "Pd 4d": {"electrons_per_atom": 9.2, "centre_eV": -3.61, "lower_mark_eV": -5.5, "upper_mark_eV": -1.6}, "Pt 5d": {"electrons_per_atom": 8.8, "centre_eV": -4.2, "lower_mark_eV": -6.1, "upper_mark_eV": -1.9}}, "states_at_the_fermi_level_per_eV_per_atom": 0.54, "mean_states_per_eV_per_atom_in_ranges_from_the_fermi_level": {"−1.5 to 0 eV": 0.81, "−0.3 to 0 eV": 0.65, "0 to 0.3 eV": 0.52, "0 to 1.5 eV": 0.6}, "shares_at_the_fermi_level_percent": {"Ta 5d": 63, "Pd 4d": 13, "Pt 5d": 11, "the rest": 13}, "states_at_the_fermi_level_per_eV_per_atom_of_its_element": {"Ta 5d": 0.79, "Pd 4d": 0.24, "Pt 5d": 0.21}}, "ground_state": {"method": "r²SCAN", "program": "our DFT code", "energy_above_hull_meV_per_atom": 99, "magnetic_order": "none"}, "notes_on_the_results": {"notes": ["Within 1.5 eV of the Fermi level the density of states, per eV and atom and averaged over about 0.1 eV, is highest (0.91) at the lower end of that range. Within 1.5 eV of the Fermi level it is lowest (0.38) at +0.60 eV."]}, "run_times": {"this_property": ["Our DFT code, r²SCAN single point with density of states (7 atoms, 1,053 k-points, 6,144-point k-mesh for the density of states): 48 s on 16 vCPUs (Intel Xeon)."]}}